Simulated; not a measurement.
{"formula": "LaY2Mg9", "space_group": "R-3m", "property": "magnetic moments under pressure", "method": {"name": "r²SCAN, from cells of slightly less and more volume with the shape and atoms relaxed, at 0 K", "program": "dft", "known_error": "In our tests of r²SCAN on three strongly magnetic metals, the net moment's fall with pressure was within 12% of the measured one in two of them, but three times too small in YFe₂, and in 29 crystals whose d ln m/d ln V was 1 or more, another meta-GGA found no magnetic order in half, and typically differed by a factor of two in the rest."}, "caution": "The crystal's structure or ground state is in some doubt; see the notes after the results.", "values": {"log_moment_slope_with_log_volume": 1.19, "hydrostatic_bulk_modulus_GPa": 42.1}, "structure": {"cell": {"a": 6.07, "c": 29.497}, "sites": [["La", "3a", 0, 0, 0], ["Y", "6c", 0, 0, 0.1441], ["Mg", "3b", 0, 0, 0.5], ["Mg", "6c", 0, 0, 0.3341], ["Mg", "18h", 0.1642, 0.8358, 0.2487]], "relaxed_in": "r²SCAN", "starting_structure": "a calculated one from the Alexandria database"}, "ground_state": {"method": "r²SCAN", "program": "dft", "energy_above_hull_meV_per_atom": 17, "magnetic_order": "antiferromagnetic", "kind_of_order_is_decided_in_this_method": false}, "notes_on_the_results": {"notes": ["With 2% less and more volume (steps of 0.02 in ln V), and the shape and atoms relaxed, in the same magnetic order, the pressure changes by +0.87 and −0.81 GPa, which is a bulk modulus of 42.1 GPa. Each 1% of volume changes a by 0.34% and c by 0.32%.", "The integral of the spin density's size, which is 0.09 μB per atom, changes by −2.65% when squeezed and by +2.09% when stretched, so d ln m/d ln V is 1.19.", "The remaining notes are on the crystal's structure and ground state.", "The magnetic order is undecided, since the lowest states are too close to rank with confidence. DFT often gives a metal weak moments that the real one lacks, so this one's may not be real."]}, "run_times": {"this_property": ["r²SCAN relaxation in a fixed cell, 5 runs (24 atoms, 128 k-points, spin-polarised): from 26 s (1 step) to 71 s (4 steps) on 16 vCPUs (AMD EPYC), summing to 4.0 min."]}}